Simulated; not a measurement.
{"formula": "Pb4Zr3TiO12", "space_group": "I4mm", "property": "infrared spectrum", "method": {"name": "r²SCAN, from the harmonic vibrations at Γ and the Born charges", "program": "dft", "known_error": "In our tests of r²SCAN on 200 measured infrared and Raman lines of 41 crystals, half of the frequencies were within 1.6% and nine in ten within 7%, soft ones worst, but no intensity was compared with a measurement."}, "notes": ["By symmetry, the optical modes are 7B1 + 4B2, seen in Raman spectra alone; 11A1 + 16E, seen in both Raman and infrared spectra; and 3A2, seen in neither.", "Only a few kinds of bond are examined in naming a mode's motion, so it may also stretch others.", "The lines are at their harmonic, transverse frequencies, and a negative one is imaginary. Stability away from Γ wasn't calculated. Intensities are areas, averaged over directions and for a mole of the formula as it's written. A relative one has the largest as 100, and is null where symmetry forbids the line. Brackets give the direction of the field that is absorbed. Only the main shares of the kinetic energy are given.", "r²SCAN can greatly overstate the polar distortion of a salt of Pb or Bi, and the frequencies and the static permittivity may then be well off.", "The values leave out spin–orbit coupling.", "The remaining notes are on the crystal's structure and ground state.", "The gap in r²SCAN is typically 20 to 30% too narrow, by our tests.", "With spin–orbit coupling a gap in r²SCAN is usually too narrow, so it needn't be nearer the real one than the gap without."], "caution": "Some of these results are doubtful; see the notes after them.", "structure": {"cell": {"a": 8.148, "c": 8.56}, "sites": [["Pb", "8c", 0.2385, 0.2385, 0], ["Zr", "2a", 0, 0, 0.2901], ["Zr", "4b", 0, 0.5, 0.2836], ["Ti", "2a", 0, 0, 0.774], ["O", "2a", 0, 0, 0.0598], ["O", "2a", 0, 0, 0.57], ["O", "4b", 0, 0.5, 0.0535], ["O", "8d", 0.2405, 0, 0.8204], ["O", "8d", 0.2511, 0, 0.3276]], "relaxed_in": "r²SCAN", "starting_structure": "an ordered model of a disordered alloy, made by putting other elements into a structure from the Materials Project or the Crystallography Open Database and relaxing it with the learned potential PET-OMat"}, "values": {"infrared_active_lines": 27, "strongest_line_cm-1": null, "as_calculated_for_the_unstable_structure": {"strongest_line_cm-1": 190, "its_intensity_km_per_mol": 5875, "total_intensity_km_per_mol": 27828, "highest_polar_longitudinal_frequency_cm-1": 835, "lines": [{"frequency_cm-1": -60, "symmetry": "E (⊥ c)", "relative_intensity": 58, "raman_active": true, "kinetic_energy": "O 68%, Pb 26%"}, {"frequency_cm-1": -16, "symmetry": "A2", "relative_intensity": null, "raman_active": false, "kinetic_energy": "O 72%, Pb 28%"}, {"frequency_cm-1": -16, "symmetry": "E (⊥ c)", "relative_intensity": 22, "raman_active": true, "kinetic_energy": "Pb 63%, O 31%"}, {"frequency_cm-1": 38, "symmetry": "B2", "relative_intensity": null, "raman_active": true, "kinetic_energy": "Pb 100%"}, {"frequency_cm-1": 53, "symmetry": "E (⊥ c)", "relative_intensity": 3, "raman_active": true, "kinetic_energy": "O 49%, Pb 45%"}, {"frequency_cm-1": 54, "symmetry": "A1 (∥ c)", "relative_intensity": 0, "raman_active": true, "kinetic_energy": "Pb 90%"}, {"frequency_cm-1": 58, "symmetry": "B1", "relative_intensity": null, "raman_active": true, "kinetic_energy": "Pb 92%"}, {"frequency_cm-1": 58, "symmetry": "A2", "relative_intensity": null, "raman_active": false, "kinetic_energy": "Pb 72%, O 28%"}, {"frequency_cm-1": 72, "symmetry": "E (⊥ c)", "relative_intensity": 3, "raman_active": true, "kinetic_energy": "Pb 84%"}, {"frequency_cm-1": 78, "symmetry": "B2", "relative_intensity": null, "raman_active": true, "kinetic_energy": "Pb 100%"}, {"frequency_cm-1": 144, "symmetry": "A1 (∥ c)", "relative_intensity": 7, "raman_active": true, "kinetic_energy": "Zr 39%, Pb 37%, O 23%"}, {"frequency_cm-1": 148, "symmetry": "E (⊥ c)", "relative_intensity": 1, "raman_active": true, "kinetic_energy": "Zr 76%, Ti 17%"}, {"frequency_cm-1": 168, "symmetry": "A1 (∥ c)", "relative_intensity": 0, "raman_active": true, "kinetic_energy": "Zr 84%"}, {"frequency_cm-1": 190, "symmetry": "E (⊥ c)", "relative_intensity": 100, "raman_active": true, "kinetic_energy": "O 53%, Zr 34%"}, {"frequency_cm-1": 194, "symmetry": "E (⊥ c)", "relative_intensity": 0, "raman_active": true, "kinetic_energy": "O 83%"}, {"frequency_cm-1": 205, "symmetry": "A1 (∥ c)", "relative_intensity": 7, "raman_active": true, "kinetic_energy": "O 46%, Ti 40%", "motion": "shifts TiO₅ groups"}, {"frequency_cm-1": 215, "symmetry": "B1", "relative_intensity": null, "raman_active": true, "kinetic_energy": "Zr 53%, O 42%"}, {"frequency_cm-1": 219, "symmetry": "E (⊥ c)", "relative_intensity": 21, "raman_active": true, "kinetic_energy": "O 76%, Zr 21%"}, {"frequency_cm-1": 252, "symmetry": "E (⊥ c)", "relative_intensity": 6, "raman_active": true, "kinetic_energy": "O 93%"}, {"frequency_cm-1": 254, "symmetry": "E (⊥ c)", "relative_intensity": 1, "raman_active": true, "kinetic_energy": "O 79%"}, {"frequency_cm-1": 276, "symmetry": "A2", "relative_intensity": null, "raman_active": false, "kinetic_energy": "O 100%", "motion": "turns TiO₅ groups"}, {"frequency_cm-1": 276, "symmetry": "B1", "relative_intensity": null, "raman_active": true, "kinetic_energy": "O 91%"}, {"frequency_cm-1": 280, "symmetry": "E (⊥ c)", "relative_intensity": 0, "raman_active": true, "kinetic_energy": "O 98%"}, {"frequency_cm-1": 281, "symmetry": "A1 (∥ c)", "relative_intensity": 39, "raman_active": true, "kinetic_energy": "O 75%, Zr 23%"}, {"frequency_cm-1": 293, "symmetry": "B2", "relative_intensity": null, "raman_active": true, "kinetic_energy": "O 100%"}, {"frequency_cm-1": 305, "symmetry": "B1", "relative_intensity": null, "raman_active": true, "kinetic_energy": "O 77%, Zr 20%"}, {"frequency_cm-1": 329, "symmetry": "E (⊥ c)", "relative_intensity": 0, "raman_active": true, "kinetic_energy": "Zr 73%, O 19%"}, {"frequency_cm-1": 343, "symmetry": "A1 (∥ c)", "relative_intensity": 30, "raman_active": true, "kinetic_energy": "O 72%, Ti 25%", "motion": "bends TiO₅ groups"}, {"frequency_cm-1": 371, "symmetry": "E (⊥ c)", "relative_intensity": 15, "raman_active": true, "kinetic_energy": "Ti 50%, O 33%"}, {"frequency_cm-1": 408, "symmetry": "E (⊥ c)", "relative_intensity": 0, "raman_active": true, "kinetic_energy": "O 97%"}, {"frequency_cm-1": 431, "symmetry": "B2", "relative_intensity": null, "raman_active": true, "kinetic_energy": "O 100%", "motion": "bends TiO₅ groups"}, {"frequency_cm-1": 471, "symmetry": "E (⊥ c)", "relative_intensity": 21, "raman_active": true, "kinetic_energy": "O 98%", "motion": "stretches Ti–O antisymmetrically"}, {"frequency_cm-1": 499, "symmetry": "B1", "relative_intensity": null, "raman_active": true, "kinetic_energy": "O 98%", "motion": "stretches Ti–O antisymmetrically"}, {"frequency_cm-1": 539, "symmetry": "A1 (∥ c)", "relative_intensity": 10, "raman_active": true, "kinetic_energy": "O 93%", "motion": "stretches Zr–O"}, {"frequency_cm-1": 555, "symmetry": "E (⊥ c)", "relative_intensity": 76, "raman_active": true, "kinetic_energy": "O 95%", "motion": "stretches Zr–O"}, {"frequency_cm-1": 565, "symmetry": "A1 (∥ c)", "relative_intensity": 27, "raman_active": true, "kinetic_energy": "O 91%", "motion": "stretches Zr–O"}, {"frequency_cm-1": 602, "symmetry": "B1", "relative_intensity": null, "raman_active": true, "kinetic_energy": "O 92%", "motion": "stretches Zr–O"}, {"frequency_cm-1": 636, "symmetry": "A1 (∥ c)", "relative_intensity": 16, "raman_active": true, "kinetic_energy": "O 87%", "motion": "stretches Ti–O"}, {"frequency_cm-1": 772, "symmetry": "A1 (∥ c)", "relative_intensity": 3, "raman_active": true, "kinetic_energy": "O 96%", "motion": "stretches Zr–O"}, {"frequency_cm-1": 775, "symmetry": "B1", "relative_intensity": null, "raman_active": true, "kinetic_energy": "O 99%", "motion": "stretches Zr–O"}, {"frequency_cm-1": 820, "symmetry": "A1 (∥ c)", "relative_intensity": 5, "raman_active": true, "kinetic_energy": "O 90%", "motion": "stretches Zr–O"}]}}, "ground_state": {"method": "r²SCAN", "program": "dft", "energy_above_hull_meV_per_atom": 40, "magnetic_order": "none"}, "notes_on_the_results": {"notes": ["No line or strength counts as a value, since the structure is unstable.", "The Born charges, as means over directions and each element's atoms, are 3.49 for Pb, 5.71 for Zr, 5.14 for Ti and −3.02 for O. A line's dipole needn't follow from the mean Born charges, since their principal values run from −4.67 to −1.69 for O.", "An imaginary frequency means that in r²SCAN the crystal would distort along that vibration. Moving the atoms along the vibration at 60i cm⁻¹ would lower the space group to Cm, or further, depending on how its components are combined.", "The remaining notes are on the crystal's structure and ground state.", "Another structure of this formula, one from the Materials Project in space group Pm, lies 9 meV per atom below the crystal."]}, "run_times": {"this_property": ["r²SCAN DFPT Γ-point phonons, permittivity and Born charges with their ground state (20 atoms, 4×4×4 k-mesh, further k-points of its own for the field's response): 80 s on 16 vCPUs (AMD EPYC)."]}}